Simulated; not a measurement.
{"formula": "LuNiSi3", "space_group": "Cmmm", "property": "plasma frequency and Fermi velocity", "method": {"name": "r²SCAN", "program": "The DFT code and BoltzTraP2 26.3.1", "known_error": "In our tests on 28 metals, its plasma frequencies missed the measured ones by 13% in the median and were mostly too high, most of all in the magnets Fe and FeSn, at 1.7 and 2.6 times the measured."}, "notes": ["BoltzTraP2 interpolated the bands from 1584 irreducible k-points. The sums over the Fermi surface are at 300 K, without spin–orbit coupling. The plasma frequency is Drude's, unscreened. All electrons are taken to have one mean free path λ, which isn't calculated. Correlations that make electrons heavier are left out."], "structure": {"cell": {"a": 3.878, "b": 20.747, "c": 3.883}, "sites": [["Lu", "4i", 0, 0.1692, 0], ["Ni", "4j", 0, 0.3888, 0.5], ["Si", "4i", 0, 0.4434, 0], ["Si", "4j", 0, 0.0567, 0.5], ["Si", "4j", 0, 0.2821, 0.5]], "relaxed_in": "r²SCAN", "starting_structure": "a calculated one, made by putting other elements into a structure from the Materials Project or the Crystallography Open Database and relaxing it with the learned potential PET-OMat"}, "values": {"plasma_frequency_eV": 4.41, "rms_fermi_velocity_1e5_m_per_s": 7.31, "resistivity_times_mean_free_path_1e-16_ohm_m2": 19.5, "lowest_plasma_frequency_eV": 2.74, "highest_plasma_frequency_eV": 5.17, "resistivity_times_mean_free_path_along_best_axis_1e-16_ohm_m2": 14.8, "resistivity_times_mean_free_path_along_worst_axis_1e-16_ohm_m2": 46.7}, "ground_state": {"method": "r²SCAN", "program": "dft", "energy_above_hull_meV_per_atom": 0, "magnetic_order": "none"}, "notes_on_the_results": {"notes": ["The plasma frequency is 5.17 eV along a, 4.91 along c and 2.74 along b, with a root mean square of 4.41. On their own k-mesh, these sums have 0.22 states per eV and atom at the Fermi level.", "The resistivity times λ is 14.8 × 10⁻¹⁶ Ω m² along a, 15.4 along c and 46.7 along b, with a harmonic mean of 19.5."]}, "run_times": {"this_property": ["r²SCAN single point with band energies, 8 runs (10 atoms, 280 k-points): from 9 s (bands at 96 k-points) to 46 s (bands at 603 k-points) on 16 vCPUs, summing to 2.6 min.", "BoltzTraP2, band interpolation and Boltzmann transport, 4 runs (10 atoms, 5 bands): from 6 s (603 irreducible k-points) to 14 s (1,584 irreducible k-points) on 4 vCPUs (AMD EPYC), summing to 38 s.", "Together these used 45 vCPU-minutes."]}}